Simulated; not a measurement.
{"formula": "SrAg4Sb2", "space_group": "R-3m", "property": "Seebeck coefficient against doping and temperature", "of": {"carriers": "holes"}, "method": {"name": "Boltzmann equation at a constant relaxation time, on r²SCAN's bands with spin–orbit coupling", "program": "The DFT code and BoltzTraP2 26.3.1", "known_error": "In our tests on six undoped semimetals at 300 K, it had the wrong sign in four, and missed the measured coefficients by 9 to 177 μV/K. In later tests with the DFT code on ScAs and WSi₂, whose bands overlap by over 1 eV, it had the right signs, and missed their small coefficients by up to 7 μV/K. Our only test on a doped crystal whose bands overlap by over 0.1 eV in r²SCAN was Cu₃SbSe₄, which is really a semiconductor, and there it missed measured coefficients by up to 340 μV/K. Our checks add no k-points between the lines that a note describes, so a value can occasionally be off by several times what they show, above all where many bands cross near an edge, as in a supercell."}, "notes": ["Each mass is that of one parabolic band with as many holes and the same conductivity or Seebeck coefficient. Those are of the holes alone, and count the undoped crystal's own among them.", "The values without an axis are for grains of all orientations side by side.", "While one sign of carrier conducts, the coefficient depends on how the relaxation time changes with energy, and not on its length. The second set of values has scattering in proportion to the density of states, which in doped crystals missed measurements by more, nearly always falling short, and sometimes had the wrong sign. Among undoped semimetals it had the measured sign in CoSi, NbP, NbAs, TaAs and ScAs, but on r²SCAN's bands not in Fe₂VAl.", "Doping only moves the Fermi level in the static crystal's bands, which is crude at 10²¹ per cm³. Phonon drag and polarons are left out, and whether the crystal can be so doped or so heated isn't calculated."], "caution": "Some of these results are doubtful; see the notes after them.", "values": {"net_doping_per_cm3": [1e+18, 1e+19, 1e+20, 1e+21], "seebeck_coefficient_microvolt_per_K": {"300 K": [-10, -10, -10, 1], "600 K": [-21, -21, -19, 3], "900 K": [-28, -28, -26, 5]}, "seebeck_coefficient_with_scattering_by_density_of_states_microvolt_per_K": {"300 K": [2, 3, 3, 11], "600 K": [4, 4, 5, 7], "900 K": [1, 1, 2, 1]}, "seebeck_coefficient_by_axis_microvolt_per_K": {"a": {"300 K": [2, 2, 2, 6], "600 K": [2, 2, 3, 13], "900 K": [2, 2, 4, 21]}, "c": {"300 K": [-37, -38, -40, -67], "600 K": [-71, -71, -75, -97], "900 K": [-95, -96, -100, -115]}}, "conductivity_over_relaxation_time_1e18_per_ohm_m_s": {"300 K": [92, 92, 89, 77], "600 K": [93, 93, 91, 80], "900 K": [96, 95, 93, 84]}, "conductivity_over_relaxation_time_by_axis_1e18_per_ohm_m_s": {"a": {"300 K": [95, 95, 95, 110], "600 K": [97, 97, 97, 110], "900 K": [100, 100, 100, 110]}, "c": {"300 K": [86, 85, 77, 16], "600 K": [86, 85, 78, 21], "900 K": [88, 87, 80, 28]}}, "undoped_seebeck_coefficient_microvolt_per_K": {"300 K": -10, "600 K": -21, "900 K": -28}, "undoped_seebeck_coefficient_with_scattering_by_density_of_states_microvolt_per_K": {"300 K": 2, "600 K": 4, "900 K": 1}, "undoped_seebeck_coefficient_by_axis_microvolt_per_K": {"a": {"300 K": 2, "600 K": 2, "900 K": 2}, "c": {"300 K": -37, "600 K": -71, "900 K": -95}}, "undoped_conductivity_over_relaxation_time_1e18_per_ohm_m_s": {"300 K": 92, "600 K": 93, "900 K": 96}, "undoped_conductivity_over_relaxation_time_by_axis_1e18_per_ohm_m_s": {"a": {"300 K": 95, "600 K": 97, "900 K": 100}, "c": {"300 K": 86, "600 K": 86, "900 K": 88}}, "undoped_carriers_of_each_sign_per_cm3": {"300 K": 4.9e+20, "600 K": 5.1e+20, "900 K": 5.5e+20}, "fermi_level_below_the_valence_band_top_eV": {"300 K": [0.46, 0.47, 0.48, 0.69], "600 K": [0.47, 0.47, 0.49, 0.69], "900 K": [0.48, 0.48, 0.5, 0.69]}, "conductivity_mass_in_electron_masses": {"300 K": [0.35, 0.35, 0.35, 0.41], "600 K": [0.35, 0.35, 0.36, 0.42], "900 K": [0.37, 0.37, 0.37, 0.44]}, "seebeck_mass_in_electron_masses": {"300 K": [0.59, 0.59, 0.58, 0.42], "600 K": [0.55, 0.55, 0.55, 0.45], "900 K": [0.53, 0.53, 0.53, 0.51]}, "highest_power_factor_over_relaxation_time_1e10_W_per_m_K2_s": {"300 K": null, "600 K": 0.091, "900 K": 0.24}, "doping_at_that_power_factor_per_cm3": {"300 K": null, "600 K": 1e+21, "900 K": 1e+21}, "seebeck_coefficient_at_that_power_factor_microvolt_per_K": {"300 K": null, "600 K": 3, "900 K": 5}, "overlap_of_these_bands_eV": 0.74}, "structure": {"cell": {"a": 4.747, "c": 25.348}, "sites": [["Sr", "3a", 0, 0, 0], ["Ag", "6c", 0, 0, 0.1431], ["Ag", "6c", 0, 0, 0.4359], ["Sb", "6c", 0, 0, 0.2548]], "relaxed_in": "r²SCAN", "starting_structure": "a measured one from the Crystallography Open Database"}, "ground_state": {"method": "r²SCAN", "program": "dft", "energy_above_hull_meV_per_atom": 14, "magnetic_order": "none"}, "notes_on_the_results": {"notes": ["The undoped crystal's own electrons and holes change the coefficient by 10 μV/K or more up to 10²¹ per cm³ at 300 K, up to 10²¹ at 600 K and up to 10²¹ at 900 K, and the second set's often at heavier doping and lower temperature too. Those values, of which some even have their sign reversed, hang on the overlap, and on giving electrons and holes the same relaxation time. r²SCAN can close a real gap. HSE06 gives these bands no gap.", "The bands have an overlap of 0.74 eV, against an overlap of 0.63 eV without spin–orbit coupling. A narrow gap or an overlap can change much with the method, and these results with it.", "Within 0.3 eV of their top, the valence bands have maxima at a point near k = (0, 0, 0.56) (2 valleys) and at Γ (one valley, 0.28 eV lower). Here k is in the reciprocal axes of the conventional cell. Valleys with a barrier of under 15 meV between them count as one. Where two bands cross, the interpolation can make the crossing look like a valley.", "The sums count the calculated bands' states within 1.2 eV of the band edges, with BoltzTraP2's limit on the Fermi function's argument (fd._FD_XMAX) set to 60. For the second set, our script finds the mean squared velocity at each energy in bins of 0.005 meV, on up to eight randomly shifted k-meshes.", "BoltzTraP2 interpolated the bands from 2,359 k-points that symmetry leaves distinct, and misses further points near the edges by about 1 meV. The crystal's lattice planes lie up to 8.4 Å apart, so each k-point near a band edge was put on a line of 16 across the zone, at right angles to those planes. As a check, the sums were repeated with lines of half as many, and with a Fourier series that is smoother from one line to the next, and on a coarser mesh of the interpolated bands, each time with other random shifts. That changes the given tables of Seebeck coefficients and conductivities by 1% or less, with a coefficient's size taken as at least 86 μV/K and at most 500. Any that it changes by over 5%, or doesn't give, is null, as is an axis's coefficient wherever its conductivity is. So is any mass or power factor that rests on one, or itself changes by over 10%, or whose best doping isn't settled.", "If the real crystal has a gap, even HSE06 may leave it too narrow or closed, since the structure was relaxed without one, which can move the bonds that set it.", "The undoped values hang on the overlap, and the coefficient above all on the assumption that electrons and holes have the same relaxation time. At 300, 600 and 900 K the two sets disagree even in its sign, so the bands alone don't settle it.", "The highest power factor is sought among the dopings of 10¹⁷ to 10²¹ per cm³ that give the coefficient the carriers' own sign, and leave the Fermi level within 0.5 eV of the overlap. At 600 and 900 K it is still rising at one of those limits. At 600 and 900 K its coefficient is under 100 μV/K in size, so the carriers' own conduction of heat would leave a poor thermoelectric."]}, "run_times": {"this_property": ["r²SCAN+SOC single point with band energies, 4 runs (7 atoms, 392 k-points): from 16 s (bands at 35 k-points) to 44 s (bands at 262 k-points) on 16 vCPUs (AMD EPYC), summing to 2.4 min.", "r²SCAN+SOC single point with band energies, 7 runs (7 atoms, 392 k-points, bands at 236 k-points): 2.4 to 7.4 min each on 4 vCPUs (Intel Xeon), summing to 36 min.", "BoltzTraP2, band interpolation and Boltzmann transport, 4 runs (7 atoms, 8 bands): from 74 s to 2.1 min (both of those: 2,359 irreducible k-points) on 4 vCPUs (AMD EPYC), summing to 7.2 min.", "BoltzTraP2, band interpolation and search for valleys (7 atoms, 8 bands, 713 irreducible k-points): 19 s on 4 vCPUs (Intel Xeon).", "Together these used 3.5 vCPU-hours."]}}